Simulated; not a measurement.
{"formula": "C10H6CrO5", "space_group": "P-1", "property": "band gap", "method": {"name": "HSE06, without phonons or spin–orbit coupling, but for the values that name the coupling", "program": "dft", "known_error": ""}, "notes": ["HSE06's band edges were sought on its k-mesh, at points where the ground state's bands lie at or near their edges, and where its own levels pointed to a narrower gap. So a place that symmetry doesn't fix is usually taken from those bands, and is only rough.", "Coordinates of k are in the reciprocal axes of the conventional cell."], "values": {"band_gap_eV": 3.37, "gap_type": "indirect, but nearly direct", "valence_top_at": "Γ", "conduction_bottom_at": "near k = (−0.31, 0.35, 0.3)", "least_direct_gap_eV": 3.39, "least_direct_gap_at": "near k = (0.32, −0.31, 0.58)", "band_gap_with_spin_orbit_eV": 3.36}, "structure": {"cell": {"a": 6.769, "b": 7.047, "c": 10.947, "alpha": 88.81, "beta": 82.64, "gamma": 64.46}, "sites": [["Cr", "2i", 0.1973, 0.1296, 0.2135], ["H", "2i", 0.0814, 0.4103, 0.7881], ["H", "2i", 0.1566, 0.1274, 0.487], ["H", "2i", 0.3034, 0.4801, 0.1101], ["H", "2i", 0.3851, 0.811, 0.8068], ["H", "2i", 0.4827, 0.62, 0.4223], ["H", "2i", 0.4564, 0.989, 0.6185], ["C", "2i", 0.0135, 0.3728, 0.3593], ["C", "2i", 0.0334, 0.9896, 0.2663], ["C", "2i", 0.0549, 0.4709, 0.2518], ["C", "2i", 0.0731, 0.1845, 0.0708], ["C", "2i", 0.1926, 0.2066, 0.4076], ["C", "2i", 0.2139, 0.5735, 0.5814], ["C", "2i", 0.2738, 0.4084, 0.1943], ["C", "2i", 0.4084, 0.1433, 0.3489], ["C", "2i", 0.4124, 0.8828, 0.1404], ["C", "2i", 0.4489, 0.2439, 0.2413], ["O", "2i", 0.0069, 0.7779, 0.0194], ["O", "2i", 0.0782, 0.0915, 0.6973], ["O", "2i", 0.25, 0.6775, 0.4969], ["O", "2i", 0.3674, 0.4088, 0.625], ["O", "2i", 0.4558, 0.2762, 0.904]], "relaxed_in": "r²SCAN+rVV10", "starting_structure": "a measured one from the Crystallography Open Database"}, "ground_state": {"method": "r²SCAN+rVV10", "program": "dft", "energy_above_hull_meV_per_atom": 338, "band_gap_eV": 2.52, "magnetic_order": "none"}, "notes_on_the_results": {"notes": ["The gap with spin–orbit coupling is HSE06's, less the 0.01 eV that the coupling takes from the gap in r²SCAN on this structure.", "The remaining notes are on the crystal's structure and ground state.", "Its volume ends 7% smaller than in the measured structure from which it began. The calculation leaves out thermal and zero-point expansion."]}, "run_times": {"this_property": ["HSE06 single point with band energies (44 atoms, 24 k-points, bands at 8 k-points): 41 s on 32 vCPUs (Intel Xeon).", "r²SCAN single point, 2 runs (44 atoms): 7 s (24 k-points) and 15 s (90 k-points) on 16 vCPUs (AMD EPYC).", "r²SCAN single point with band energies, 2 runs (44 atoms, 24 k-points): 14 s (bands at 47 k-points) and 19 s (bands at 87 k-points) on 16 vCPUs (AMD EPYC).", "r²SCAN+SOC single point with band energies (44 atoms, 24 k-points, with a search for the band edges over many further k-points): 32 s on 16 vCPUs (AMD EPYC).", "Together these used 45 vCPU-minutes.", "Of these, the runs added for a study of the band edges with spin–orbit coupling (methods run: r²SCAN, r²SCAN+SOC) used 23 vCPU-minutes.", "A calculation may also rest on runs that weren't added for it."]}}